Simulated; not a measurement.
{"formula": "C4H12N14O2", "space_group": "P2_1/c", "property": "band gap", "method": {"name": "HSE06, without phonons or spin–orbit coupling, but for the values that name the coupling", "program": "dft", "known_error": "In our tests on crystals of molecules or rare-gas atoms, HSE06's gap was 2 to 4.6 eV narrower than our G₀W₀'s and 3.8 narrower than one measured band gap, though 0.3 above one edge of absorption."}, "notes": ["HSE06's band edges were sought on its k-mesh, at points where the ground state's bands lie at or near their edges, and where its own levels pointed to a narrower gap. So a place that symmetry doesn't fix is usually taken from those bands, and is only rough.", "Coordinates of k are in the reciprocal axes of the conventional cell."], "structure": {"cell": {"a": 3.471, "b": 17.162, "c": 9.432, "beta": 98.93}, "sites": [["C", "4e", 0.0154, 0.0234, 0.4385], ["C", "4e", 0.4707, 0.168, 0.9202], ["H", "4e", 0.2226, 0.1709, 0.7111], ["H", "4e", 0.2335, 0.26, 0.803], ["H", "4e", 0.294, 0.6837, 0.3726], ["H", "4e", 0.2824, 0.5695, 0.4928], ["H", "4e", 0.4754, 0.7312, 0.963], ["H", "4e", 0.4402, 0.0593, 0.8326], ["O", "4e", 0.3804, 0.1306, 0.5514], ["N", "4e", 0.0288, 0.5679, 0.2748], ["N", "4e", 0.162, 0.121, 0.3085], ["N", "4e", 0.1236, 0.5077, 0.1988], ["N", "4e", 0.1941, 0.0939, 0.4433], ["N", "4e", 0.262, 0.2011, 0.8055], ["N", "4e", 0.3984, 0.7113, 0.4649], ["N", "4e", 0.4529, 0.5923, 0.5799]], "relaxed_in": "r²SCAN+rVV10", "starting_structure": "a measured one from the Crystallography Open Database"}, "values": {"band_gap_eV": 4.44, "gap_type": "indirect", "valence_top_at": "zone-boundary point k = (0, 0.5, 0.5)", "conduction_bottom_at": "near k = (0.49, 0, −0.37)", "least_direct_gap_eV": 4.62, "least_direct_gap_at": "near k = (0.2, 0, 0)", "band_gap_with_spin_orbit_eV": 4.44}, "ground_state": {"method": "r²SCAN+rVV10", "program": "dft", "energy_above_hull_meV_per_atom": 236, "band_gap_eV": 3.53, "magnetic_order": "none"}, "notes_on_the_results": {"notes": ["Spin–orbit coupling doesn't change the gap in r²SCAN on this structure, and so is taken not to change HSE06's.", "The remaining notes are on the crystal's structure and ground state.", "Its volume ends 5% smaller than in the measured structure from which it began. The calculation leaves out thermal and zero-point expansion."]}, "run_times": {"this_property": ["HSE06 single point with band energies (64 atoms, 10 k-points, bands at 3 k-points): 2.5 min on 16 vCPUs (AMD EPYC).", "r²SCAN single point, 2 runs (64 atoms): 12 s (20 k-points) and 29 s (88 k-points) on 16 vCPUs (Intel Xeon).", "r²SCAN single point with band energies, 3 runs (64 atoms, 20 k-points): from 10 s (bands at 17 k-points) to 32 s (bands at 41 k-points) on 16 vCPUs, summing to 56 s.", "r²SCAN+SOC single point with band energies (64 atoms, 20 k-points, with a search for the band edges): 29 min on 16 vCPUs (AMD EPYC).", "Together these used 8.7 vCPU-hours.", "Of these, the runs added for a study of the band edges with spin–orbit coupling used 8.0 vCPU-hours."]}}